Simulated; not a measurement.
{"formula": "PtCu3", "space_group": "Pm-3m", "property": "relaxed structure and ground state", "method": {"name": "vdW-DF-cx", "program": "VASP 6.6.1", "in_general": "The crystal is relaxed with density functional theory in VASP, a plane-wave PAW code, using vdW-DF-cx, a nonlocal van der Waals functional, with spin. DFT starts from a learned potential's guess (PET-MAD or PET-OMat) where that lies near the starting structure, and from the starting structure too where the guess goes far. A few collinear magnetic orders are tried wherever a moment survives, and the relaxation keeps the starting symmetry unless such an order lowers it. All this is at 0 K, for perfectly ordered crystals, without zero-point energy, spin–orbit coupling or a Hubbard U. VASP gives the energies, forces and stresses, and our own optimiser moves the atoms and the cell, with the stress corrected for the finite cutoff."}, "values": {"volume_Å3_per_atom": 12.47, "density_g_per_cm3": 12.84, "formation_energy_eV_per_atom": -0.134, "band_gap_eV": 0.0, "magnetic_order": "none"}, "structure": {"cell": {"a": 3.681}, "sites": [["Pt", "1a", 0, 0, 0], ["Cu", "3c", 0, 0.5, 0.5]], "relaxed_in": "vdW-DF-cx", "starting_structure": "a calculated one from the Materials Project", "before_relaxation": {"space_group": "Pm-3m", "cell": {"a": 3.683}, "sites": [["Pt", "1a", 0, 0, 0], ["Cu", "3c", 0, 0.5, 0.5]]}}, "notes_on_the_results": {"notes": ["Relaxed PtCu₃: space group Pm-3m, 4 atoms in the primitive cell, 12.47 Å³ per atom, 12.84 g/cm³", "Neighbours: Pt has 12 Cu at 2.60 Å [cuboctahedron]. Cu has 4 Pt at 2.60 Å and 8 Cu at 2.60 Å [cuboctahedron]. The shortest Pt–Pt distance is 3.68 Å.", "Formation energy: −0.134 eV per atom, from fcc Pt (space group Fm-3m) and fcc Cu (space group Fm-3m).", "Magnetism: no moments. No lower state came from starting with parallel spins.", "Band gap (vdW-DF-cx): none, so it is a metal. The density of states at the Fermi level, averaged over about 0.1 eV, is 0.42 per eV per atom."]}, "run_times": {"this_calculation": ["VASP, vdW-DF-cx single point, 3 runs (4 atoms, light settings): from 12 s (5×5×5 k-mesh, spin-polarised) to 42 s (500 k-points, spin-polarised) on 16 vCPUs, summing to 67 s.", "The learned potential PET-OMat, finite-difference Hessian to precondition DFT's relaxation, 2 runs (4 atoms): 7 s each on 4 vCPUs (AMD EPYC).", "VASP, vdW-DF-cx relaxation, 2 runs (4 atoms, 3 steps): 42 s (500 k-points) and 85 s (2,000 k-points) on 16 vCPUs (Intel Xeon).", "VASP, vdW-DF-cx single point with band energies (4 atoms, 864 k-points, bands at 91 k-points): 30 s on 16 vCPUs (Intel Xeon).", "Together these used 61 vCPU-minutes."]}}